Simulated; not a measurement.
{"formula": "Y5Ir2Pb", "space_group": "I4/mcm", "property": "orbital make-up of the electronic states", "method": {"name": "r²SCAN, with Löwdin's projections of the states", "program": "our DFT code", "known_error": "In our tests on 61 crystals, our DFT code and VASP agreed within 0.05 eV on a centre and 1 point on a share nine times in ten, but another choice of orbitals often changes a share by 10 to 60% of itself, and typically moves a centre by 0.1 eV, or by 0.3 for an early metal's d and 0.7 for a metal's p."}, "notes": ["Our DFT code projects the states on free atoms' orbitals, made orthogonal by Löwdin's method, and our own script averages over energy, so counts and shares are approximate.", "The values leave out spin–orbit coupling."], "caution": "The crystal's structure or ground state is in some doubt; see the notes after the results.", "structure": {"cell": {"a": 7.749, "c": 13.789}, "sites": [["Y", "4c", 0, 0, 0], ["Y", "16l", 0.1585, 0.6585, 0.1322], ["Ir", "8h", 0.36, 0.86, 0], ["Pb", "4a", 0, 0, 0.25]], "relaxed_in": "r²SCAN", "starting_structure": "a calculated one from the Materials Cloud three-dimensional crystals database, as copied in the data set Massive Atomic Diversity"}, "values": {"filled_shells": null, "shares_at_the_fermi_level_percent": null}, "ground_state": {"method": "r²SCAN", "program": "our DFT code", "energy_above_hull_meV_per_atom": 23, "magnetic_order": "ferromagnetic", "kind_of_order_is_decided_in_this_method": false}, "notes_on_the_results": {"notes": ["A run for this analysis departs from the ground state's: a moment differs by 0.42 μB. So one of the two isn't converged, or they are in different states. For that reason its figures, which follow, don't count as the crystal's values. Filled states per atom, of the shells that this analysis covers, with their centre, and in brackets their mean energies around the 10% and the 90% mark: Y 4d, 2.0 electrons at −2.14 eV (−4.27 to −0.21); Ir 5d, 8.1 electrons at −2.70 eV (−3.54 to −1.68); Pb 6s, 1.5 electrons at −8.94 eV (−9.10 to −7.29); Pb 6p, 3.3 electrons at −2.07 eV (−3.58 to −0.74). Energies are from the Fermi level, and states are counted down to −12 eV, or −17 for Y 4d, Pb 6s and Pb 6p. A shell may have gaps between its marks, and a little weight in a distant band can pull either one far out. The d shell of Y is wide enough to take in part of its neighbours' states, so its count can be too high.", "A run for this analysis departs from the ground state's: a moment differs by 0.42 μB. So one of the two isn't converged, or they are in different states. For that reason its figures, which follow, don't count as the crystal's values. States at the Fermi level, per eV and per atom of each element: Y 4d 0.991, Ir 5d 0.332, Pb 6s 0.011 and Pb 6p 0.472. So the states there are 68% Y 4d, 9% Ir 5d, 6% Pb 6p and 16% in other orbitals. The d shell of Y is wide enough to take in part of its neighbours' states, so its share can be too high. All the states, of both spins, per eV and atom: 0.910 at the Fermi level. Below it they average 0.913 over 0.3 eV and 0.519 over 1.5 eV, and above it 0.997 and 0.904. Within 1.5 eV of the Fermi level, and averaged over about 0.1 eV, that density is highest (1.23) at +1.10 eV. It is lowest (0.12) at −1.15 eV.", "The remaining notes are on the crystal's structure and ground state.", "The magnetic order is undecided, since the lowest states are too close to rank with confidence. DFT often gives a metal weak moments that the real one lacks, so this one's may not be real."]}, "run_times": {"this_property": ["Our DFT code, r²SCAN single point with density of states, 2 runs (16 atoms, 10×10×10 k-mesh for the density of states, spin-polarised): 2.0 min (6×6×6 k-mesh) and 2.7 min (8×8×8 k-mesh) on 16 vCPUs (AMD EPYC)."]}}